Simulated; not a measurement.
{"step": "cyclo[CCCHCHCHCH]* → cyclo[CCCCHCHCH]* + H*", "covered_by": "Si*, 18 in the cell, or 14.5 a nm²", "face": "tetragonal WSi₂(112)", "about": "Part of a network of reactions for the thermal atomic layer deposition of WSi2 on itself. The slab was cut from the crystal at rev-vdW-DF2's lattice (a = 3.226, c = 7.858 Å), and is 8.4 Å thick, with its lowest 57% of atoms held and Si outermost. In rev-vdW-DF2 it had the lowest surface energy of 19 endings of 9 low-index faces that aren't polar, each in its smallest cell, at chemical potentials midway between those of the film's equilibria with its two neighbouring solids. In rev-vdW-DF2's tests of this slab with Cl, CO and an adatom, a finer k-mesh than the energies' moved an energy of adsorption by up to 0.005 eV (0.3%), a wider cell (where the site was the same) by 0.04 eV (2.4%), and more held layers by 0.09 eV (5.5%), where the percentages are of those energies' mean size. Its outer atoms shift off their symmetric places, in patterns that lie within 0.02 eV a cell of one another. The film is taken to be this form of the crystal, though it may grow in another, or be amorphous.", "method": "Plane-wave PAW DFT in our DFT code. rev-vdW-DF2 made the structures and vibrations, from starts that learned potentials proposed, and r²SCAN+rVV10, optB88-vdW and RPBE are single points on those structures. optB88-vdW is close kin to rev-vdW-DF2, so their agreement shows little. RPBE has no dispersion, so it binds large fragments too weakly, to the slab and to each other. A star marks what is adsorbed. Energies are electronic, with no zero-point energy unless they say so. PET-MAD ran with D3 dispersion. The slab is W24Si60, with its lowest 48 atoms held, in a cell of 1.24 nm² by 27.5 Å, with a dipole correction. Its k-mesh is 2×2 shifted for structures and 3×3 for energies, which are extrapolated from a Gaussian smearing of 0.2 eV. Each energy had a search for lower electronic states. rev-vdW-DF2's also tested for a magnet, and the other methods have spin only where it found one. In a bond or a structure the slab's atoms are marked (s) and the layer's (l), and z is from the slab's highest atom under the layer alone. Atoms count as bonded within 1.22 times the sum of their covalent radii plus 0.1 Å, and hollows of different stacking aren't told apart. Wavenumbers are with the slab held still, so by the reduced mass the stretch of a bond to one of its atoms is too low, by up to about half where that atom is much the lighter. The layer is held still too, so the stretch of a heavy atom's bond to one of its light atoms can be several times too low. The layer serves as the surface. Its atoms stay near their places in the lowest arrangement found in which all touch the slab, and none of the slab's moves by over about 1.8 Å. Each energy is taken against that layer alone. Whatever the equation names is added to the whole layer. Whether such a layer would form, or last at a process's temperature, isn't tested here. Each reactant and product is at its lowest found, in a cell of its own with the whole layer.", "the_layer_alone_in_rev-vdW-DF2": {"copies_by_their_bonds": {"Si to 1 Si": 7, "Si to 2 Si and 1 W": 6, "Si to 2 Si": 2, "Si to 1 Si and 1 W": 1, "Si to 3 Si and 1 W": 1, "Si to 3 Si": 1}, "contacts_of_bonding_length_between_copies": {"Si–Si": 27}, "it_rebuilds_the_face": "It moves atoms of the slab by up to about 1.4 Å."}, "search": "The learned potential PET-MAD began 18 scans and 40 guesses with the bonds half made, and refined the lowest. Another search began from a low pose of cyclo[CCCHCHCHCH]* that DFT had relaxed, and DFT also tried pulling that apart. DFT tried only the lowest few paths, and a lower one may exist. Moves between sites are taken to be faster than the step.", "known_errors": ["Against 15 barriers of small molecules on Ru, Rh, Ir and NiAl, derived from measurements (three are those of functionals that match molecular beams, one of them RPBE), the mean absolute error was 0.41 eV (46% of the mean size) in rev-vdW-DF2, 0.50 (55%) in r²SCAN+rVV10, 0.35 (39%) in optB88-vdW and 0.16 (18%) in RPBE. On average rev-vdW-DF2 put the 7 from the gas 0.56 eV (77%) too low, the 5 splittings on the surface 0.29 eV (31%) too low and the 3 recombinations 0.28 eV (22%) too high. In rev-vdW-DF2, 29 differences between them of over 0.2 eV (0.87 on average) were 58% off, and 86% had the right sign. So rev-vdW-DF2 missed our pass mark (0.2 eV and 25%, with differences under 50% off and 85% right in sign). RPBE met it. Trends between faces are barely tested. No measured case had a halogen, a precursor or a large ligand, or was on Mo or a silicide.", "That check is of clean faces. Among spectators only two values were checked, water's binding among O on Ru and CO's barrier to burning among O on Rh (with 0.44 of a layer, against the measured 0.5), and the mean absolute error was 0.18 eV (20% of the mean size) in rev-vdW-DF2, 0.33 (37%) in r²SCAN+rVV10, 0.18 (21%) in optB88-vdW and 0.27 (30%) in RPBE. These are too few for a pass.", "A lower arrangement may exist. A fragment that is no step's reactant has seldom had such a start.", "Of 161 random states and tops on covered faces, a search twice as long from another seed found one lower by over 0.1 eV for 29 (18%), by 1.12 eV at most, and only a higher one for 25. It found one for 1 of the 2 that had none.", "In 14 random cases with no spin in the narrower cells, VASP's r²SCAN+rVV10 gave the saddles' heights over their two ends within 0.008 eV of this program's on average (1.0% of their mean size), and 0.04 eV at worst."], "outcome": "The top is a saddle that was converged on DFT's forces, with a negative curvature along its mode. DFT relaxations from its two sides gave the structures before and after it. Those could stop at 0.05 eV/Å, so either may be a shelf and no true minimum.", "top_above_the_reactants_eV": {"covered": {"rev-vdW-DF2": 2.17, "r²SCAN+rVV10": 2.39, "optB88-vdW": 2.44, "RPBE": 2.51, "range": "0.34 eV, 14% of their mean size (0.27 eV without RPBE)"}, "clean": {"rev-vdW-DF2": 1.38, "r²SCAN+rVV10": 1.46, "optB88-vdW": 1.49, "RPBE": 1.6}}, "top_above_the_products_eV": {"clean": {"rev-vdW-DF2": 1.66, "r²SCAN+rVV10": 1.83, "optB88-vdW": 1.76, "RPBE": 1.72}}, "reaction_energy_eV": {"clean": {"rev-vdW-DF2": -0.28, "r²SCAN+rVV10": -0.37, "optB88-vdW": -0.27, "RPBE": -0.12}}, "rise_of_the_top_from_the_clean_face_eV": {"rev-vdW-DF2": -0.11, "r²SCAN+rVV10": 0.02, "optB88-vdW": -0.21, "RPBE": 0.12, "range": "0.33 eV, 287% of their mean size (0.23 eV without RPBE)", "signs": "differ, but only by RPBE's"}, "rates": {"about": "By transition-state theory, at kT/h over the highest in free energy of the top and the two sides, with no tunnelling, diffusion or count of equivalent paths. Where two fragments meet, a constant is per site, and is to be multiplied by both coverages. The adsorbate's atoms vibrate harmonically on a rigid slab, with imaginary modes and those under 50 cm⁻¹ raised to that, which understates the entropy of what is loosely bound. They leave out the layer's own vibrations and the entropy of its arrangements.", "°C": [200, 300, 400], "forward": {"rev-vdW-DF2_zero_point_change_to_the_top_eV": -0.21, "rev-vdW-DF2_prefactor_over_the_top_at_300_°C_per_s": "2.3e+12", "log10_rate_constant_per_s": {"rev-vdW-DF2": [-8.7, -5.0, -2.3], "r²SCAN+rVV10": [-10.9, -6.8, -3.9], "optB88-vdW": [-11.5, -7.3, -4.3], "RPBE": [-12.2, -7.9, -4.8], "range": [3.5, 2.9, 2.5], "range_without_RPBE": [2.8, 2.3, 2.0]}}}, "in_rev-vdW-DF2": {"apart": {"cyclo[CCCHCHCHCH]*": "C to 1 Si (×2)", "cyclo[CCCCHCHCH]*": "C to 1 Si (×3)", "H*": "H to 1 Si"}, "along_the_path": {"before": {"eV_against_the_top_on_the_structures_mesh": -0.52, "parting_C3–H4_Å": 1.12, "bonded": "C to 1 Si (×2); C to 2 Si"}, "top": {"eV_against_the_top_on_the_structures_mesh": 0.0, "parting_C3–H4_Å": 1.6, "bonded": "C to 1 Si (×2); C to 2 Si; H to 1 Si"}, "after": {"eV_against_the_top_on_the_structures_mesh": -0.21, "parting_C3–H4_Å": 2.42, "bonded": "C to 1 Si (×2); C to 2 Si; H to 1 Si"}}, "at_the_top": {"bonds_to_the_slab_Å": {"C1–Si(l)": [1.9], "C2–Si(l)": [2.01, 2.04], "C3–Si(l)": [1.92], "H4–Si(l)": [1.68]}, "own_bonds_Å": {"C1–C2": 1.46, "C2–C3": 1.49, "C3–C5": 1.42, "C5–C7": 1.38, "C1–C9": 1.39, "C7–C9": 1.42}, "bader_charge_e": -2.49, "bader_charges_e": {"C1": -0.67, "C2": -0.96, "C3": -0.64, "C5": -0.0, "C7": -0.01, "C9": -0.01}, "work_function_eV": {"the_layer_alone": 4.77, "with_it": 4.23}, "wavenumbers_cm-1": "805i 72 192 208 281 327 341 449 553 622 670 699 741 820 881 890 948 993 1035 1089 1120 1154 1230 1290 1390 1458 1532 3058 3063 3091", "structure_Å": "C1 0.00 0.00 3.01; C2 -0.91 -0.88 2.28; C3 -1.73 -1.85 3.07; H4 -3.24 -1.41 2.74; C5 -1.60 -1.86 4.48; H6 -2.18 -2.59 5.06; C7 -0.74 -0.99 5.12; H8 -0.66 -1.02 6.21; C9 0.07 -0.09 4.39; H10 0.76 0.56 4.94; Si(l) 0.91 1.33 2.01; Si(l) -2.10 -0.12 0.81; Si(l) -0.02 -1.92 0.81; Si(l) -1.81 -3.38 1.91; Si(l) -4.31 -0.81 1.59"}}, "doubts": ["Some of these results are doubtful; see the notes after them."], "notes_on_the_results": {"doubts": ["cyclo[CCCHCHCHCH]* moves distant atoms of the slab or the layer by up to 0.59 Å, so its energy may include a change of the face itself.", "In rev-vdW-DF2 1 of 3 starts of cyclo[CCCHCHCHCH]* didn't stay as they were. The lowest of those moved an atom of the surface by 1.8 Å, 0.77 eV above the given state.", "cyclo[CCCCHCHCH]* moves an atom of the slab or the layer by 1.16 Å, so it doesn't simply lie on the face as that was cut.", "H* moves an atom of the slab or the layer by 1.5 Å, so it doesn't simply lie on the face as that was cut.", "The top moves distant atoms of the slab or the layer by up to 0.44 Å, so its energy may include a change of the face itself."]}, "run_times": ["a search for a fragment's layers with the learned potential PET-MAD (113 atoms): 3,032 s on 16 vCPUs (AMD EPYC).", "anneals by molecular dynamics, and relaxations with a learned potential, and not DFT (102 atoms): 103 s on one shared H100.", "relaxations with a learned potential, and not DFT (102 atoms): 2 s on one shared H100.", "rev-vdW-DF2 relaxation of a slab in our DFT code, 5 runs (102 atoms): 54 to 123 s each on 16 vCPUs (AMD EPYC).", "rev-vdW-DF2 single point on a slab in our DFT code, with a search for lower electronic states, 4 runs (102 to 112 atoms): 28 to 286 s each on 16 vCPUs (AMD EPYC).", "a search for a fragment's poses with the learned potential PET-MAD (112 atoms): 1,483 s on 16 vCPUs (Intel Xeon).", "a search for a step's saddles with the learned potential PET-MAD, 2 runs (112 atoms): 792 to 2,752 s each on 16 vCPUs (AMD EPYC, Intel Xeon).", "rev-vdW-DF2 search for a saddle and its ends in our DFT code, with the learned potential PET-MAD choosing the steps, 3 runs (112 atoms): 549 to 2,899 s each on 16 vCPUs (AMD EPYC, Intel Xeon).", "r²SCAN+rVV10 single point on a slab in our DFT code, with a search for lower electronic states, 2 runs (102 to 112 atoms): 116 to 154 s each on 16 vCPUs (AMD EPYC).", "optB88-vdW single point on a slab in our DFT code, with a search for lower electronic states, 2 runs (102 to 112 atoms): 34 to 45 s each on 16 vCPUs (AMD EPYC).", "RPBE single point on a slab in our DFT code, with a search for lower electronic states, 2 runs (102 to 112 atoms): 34 to 51 s each on 16 vCPUs (AMD EPYC).", "rev-vdW-DF2 force constants of an adsorbate by finite differences in our DFT code, 2 runs (112 atoms): 696 to 1,172 s each on 16 vCPUs (Intel Xeon)."]}